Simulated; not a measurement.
{"formula": "Co5Si", "space_group": "Cmmm", "property": "magnetic ground state among collinear orders", "method": {"name": "r²SCAN", "program": "dft", "known_error": "On metals of V to Ni other than oxides and halides in our tests, it told rightly whether a magnet has a net moment or is an antiferromagnet in 82 of 96, made strong magnets' net moments 14% too large on average, and gave moments to 13 of 22 that have no magnetic order. Its competing phases and elements may have used any of our builds. Put on one zero, their energies agreed within 0.13 meV per atom in nine of ten, but about one magnetic run in fifty ended in another state."}, "notes": ["The moments are spins alone, and a site's is that within a sphere whose radius is about 0.4 of its atom's shortest bond.", "A label such as Co1 counts that element's sites, in the structure's order.", "Moments that are too large can reverse the polarisation's sign, as they do in iron.", "r²SCAN puts the magnetic metals Cr, Fe and Co too low in energy beside many of their compounds, so one that has been made can seem unstable, most of all where that element is among its competing phases.", "In our tests r²SCAN made most magnetic metals' net moments too large, a few by over half. A weak moment can be several times too large, and even a large one may not be real."], "caution": "Some of these results are doubtful; see the notes after them.", "values": {"magnetic_order": "ferromagnetic", "kind_of_order_is_decided_in_this_method": true, "net_moment_μB_per_formula_unit": 8.24, "magnetisation_T": 1.47, "site_moments_μB": {"Co1": 1.67, "Co2": 1.74, "Co3": 1.78, "Si": -0.05}, "spin_polarisation_at_fermi_level_percent": -43, "list_of_orders": [{"order": "parallel spins", "energy_meV_per_magnetic_atom": 0}, {"order": "spins opposed in none of the Co3–Co3 pairs at 2.44 Å, half of the Co2–Co3 pairs at 2.45 Å and none of the Co2–Co2 pairs at 2.46 Å", "energy_meV_per_magnetic_atom": 128}, {"order": "spins opposed in half of the Co3–Co3 pairs at 2.44 Å, none of the Co2–Co3 pairs at 2.45 Å and half of the Co2–Co2 pairs at 2.46 Å", "energy_meV_per_magnetic_atom": 136}, {"order": "spins opposed in all of the Co3–Co3 pairs at 2.44 Å, all of the Co2–Co3 pairs at 2.45 Å and all of the Co2–Co2 pairs at 2.46 Å", "energy_meV_per_magnetic_atom": 155}]}, "structure": {"cell": {"a": 3.568, "b": 10.204, "c": 3.578}, "sites": [["Co", "2a", 0, 0, 0], ["Co", "4i", 0, 0.3329, 0], ["Co", "4j", 0, 0.1682, 0.5], ["Si", "2c", 0.5, 0, 0.5]], "relaxed_in": "r²SCAN", "starting_structure": "a calculated one from the Alexandria database"}, "ground_state": {"method": "r²SCAN", "program": "dft", "energy_above_hull_meV_per_atom": 74}, "notes_on_the_results": {"notes": ["By their coarse meshes of k-points, the list's energies can be several meV off.", "The polarisation is averaged over about 0.1 eV, and is negative since it favours the minority spin.", "This is the lowest state found from 27 collinear starts. The list's distances and energies, per Co, are from rougher runs with fewer k-points, on the structure relaxed from parallel spins. With the two compared states relaxed and with the full k-points, the best other state of this shape lies 116 meV per Co higher. One opposed order ends in a cell of another shape, which differs from this one by a strain of up to 28%, and lies 58 meV per Co above this state. That isn't a coupling of the spins. The list leaves out further states, from +143 up."]}}